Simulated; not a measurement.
{"formula": "Zr4AlPN2", "space_group": "P-6m2", "property": "plasma frequency and Fermi velocity", "method": {"name": "r²SCAN", "program": "The DFT code and BoltzTraP2 26.3.1", "known_error": "In our tests on 28 metals, its plasma frequencies missed the measured ones by 13% in the median and were mostly too high, most of all in the magnets Fe and FeSn, at 1.7 and 2.6 times the measured."}, "notes": ["BoltzTraP2 interpolated the bands from 132 irreducible k-points. The sums over the Fermi surface are at 300 K, without spin–orbit coupling. The plasma frequency is Drude's, unscreened. All electrons are taken to have one mean free path λ, which isn't calculated. Correlations that make electrons heavier are left out."], "structure": {"cell": {"a": 3.333, "c": 13.179}, "sites": [["Zr", "2g", 0, 0, 0.3643], ["Zr", "2h", "1/3", "2/3", 0.1745], ["Al", "1a", 0, 0, 0], ["P", "1d", "1/3", "2/3", 0.5], ["N", "2i", "2/3", "1/3", 0.2674]], "relaxed_in": "r²SCAN", "starting_structure": "a calculated one from the Open Quantum Materials Database"}, "values": {"plasma_frequency_eV": 2.86, "rms_fermi_velocity_1e5_m_per_s": 4.07, "resistivity_times_mean_free_path_1e-16_ohm_m2": 26.4, "lowest_plasma_frequency_eV": 2.58, "highest_plasma_frequency_eV": 2.99, "resistivity_times_mean_free_path_along_best_axis_1e-16_ohm_m2": 25.1, "resistivity_times_mean_free_path_along_worst_axis_1e-16_ohm_m2": 29.5}, "ground_state": {"method": "r²SCAN", "program": "dft", "energy_above_hull_meV_per_atom": 114, "magnetic_order": "none"}, "notes_on_the_results": {"notes": ["The plasma frequency is 2.99 eV in the ab plane and 2.58 along c, with a root mean square of 2.86. On their own k-mesh, these sums have 0.30 states per eV and atom at the Fermi level.", "The resistivity times λ is 25.1 × 10⁻¹⁶ Ω m² in the ab plane and 29.5 along c, with a harmonic mean of 26.4."]}, "run_times": {"this_property": ["r²SCAN single point with band energies, 2 runs (8 atoms, 432 k-points): 24 s (bands at 72 k-points) and 27 s (bands at 132 k-points) on 4 vCPUs (Intel Xeon).", "r²SCAN single point with band energies (8 atoms, 432 k-points, bands at 320 k-points): 13 s on 16 vCPUs (Intel Xeon).", "BoltzTraP2, band interpolation and Boltzmann transport, 2 runs (8 atoms, 5 bands): 3 s (72 irreducible k-points) and 3 s (132 irreducible k-points) on 4 vCPUs (Intel Xeon).", "Together these used 7.3 vCPU-minutes."]}}